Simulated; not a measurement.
{"fragment": "Al(N(CH3)2)F", "formula": "AlC2H6NF", "face": "Al₃Ti(110)", "about": "Part of a network of reactions for the thermal atomic layer deposition of Al3Ti on itself. The slab was cut from the crystal at rev-vdW-DF2's lattice (a = 3.833, c = 8.610 Å), and is 8.1 Å thick, with its lowest 57% of atoms held and Al outermost. In rev-vdW-DF2 it had the lowest surface energy of 23 endings of 9 low-index faces that aren't polar, each in its smallest cell, at chemical potentials midway between those of the film's equilibria with its two neighbouring solids. In rev-vdW-DF2's tests of this slab with Cl, CO and an adatom, a finer k-mesh than the energies' moved an energy of adsorption by up to 0.03 eV (1.9%), a wider cell (where the site was the same) by 0.007 eV (0.5%), and more held layers by 0.07 eV (4.5%), where the percentages are of those energies' mean size.", "method": "Plane-wave PAW DFT. rev-vdW-DF2 made the structures and vibrations, from starts that learned potentials proposed, and r²SCAN+rVV10, optB88-vdW and RPBE are single points on those structures. optB88-vdW is close kin to rev-vdW-DF2, so their agreement shows little, and RPBE has no dispersion, so it binds large fragments too weakly. A star marks what is adsorbed. Each fragment is alone in its cell on a clean face, where a film that grows is crowded and rough. Energies are electronic, with no zero-point energy unless they say so. The slab is Al66Ti18, with its lowest 48 atoms held, in a cell of 1.40 nm² by 25 Å, with a dipole correction. Its k-mesh is 2×2 shifted for structures and 3×3 shifted for energies, which are extrapolated from a Gaussian smearing of 0.2 eV. Each energy had a search for lower electronic states. rev-vdW-DF2's also tested for a magnet, and the other methods have spin only where it found one. Free molecules and solids were relaxed in rev-vdW-DF2 too, in cells and meshes of their own, and each method has one cutoff for them and the slab. Atoms count as bonded within 1.22 times the sum of their covalent radii plus 0.1 Å, and hollows of different stacking aren't told apart. Wavenumbers are with the slab held still, so by the reduced mass the stretch of a bond to one of its atoms is too low, by up to about half where that atom is much the lighter.", "search": "The learned potential PET-MAD relaxed 112 starts, which were made by docking it at random sites. It then tried 96 changes to the lowest. Another learned potential relaxed 144 more starts. DFT relaxed 3 of the proposed structures.", "known_errors": ["Against 9 binding energies of H, O and small molecules on Ru, Rh and Ir, derived from measurements, the mean absolute error was 0.33 eV (29% of the mean size) in rev-vdW-DF2, 0.49 (43%) in r²SCAN+rVV10, 0.33 (29%) in optB88-vdW and 0.29 (25%) in RPBE. In rev-vdW-DF2, all of them were too strong. RPBE's error is mostly that of NH₃ and two alkanes, which it binds too weakly or not at all. In rev-vdW-DF2, 7 differences between them of over 0.2 eV (0.61 on average) were 25% off, and 100% had the right sign. So rev-vdW-DF2 missed our pass mark (0.2 eV and 25%, with differences under 50% off and 85% right in sign). Trends between faces are barely tested. No measured case had a halogen, a precursor or a large ligand, or was on Mo or a compound.", "In all 26 whole reactions that were checked against tabulated enthalpies (of metal halides, carbonyls and RuO₄), all four methods put the way from the gaseous precursor to the film too far uphill, by a mean 1.6 to 1.9 eV a molecule (47% to 57% of the mean size). Their spread doesn't show this error, and how it's shared among the steps is unknown.", "A random 75 early fragments were searched again, about three times as hard and from another seed. In rev-vdW-DF2 that found a state over 0.1 eV lower (3% of a mean formation energy) in 6 of them, by at most 0.8 eV. The larger ones among them had had about 50 to 65 starts on PET-MAD, where later ones have 112."], "formation_energy_eV": {"reaction": "Al(solid) + 2 CH4(g) + NH3(g) + HF(g) → Al(N(CH3)2)F* + 3 H2(g)", "rev-vdW-DF2": -1.47, "r²SCAN+rVV10": -1.38, "optB88-vdW": -1.7, "RPBE": -0.21, "range": "1.49 eV, 125% of their mean size (0.32 eV without RPBE)", "signs": "agree"}, "in_rev-vdW-DF2": {"bonded": "Al to 4 Al and 1 Ti; N to 1 Al", "bonds_to_the_slab_Å": {"Al1–Ti(s)": [2.65], "Al1–Al(s)": [2.79, 2.86, 3.0, 3.07], "N6–Al(s)": [2.02]}, "own_bonds_Å": {"Al1–N6": 1.97, "C2–N6": 1.48, "N6–C7": 1.48, "Al1–F11": 1.69}, "bader_charge_e": -0.57, "bader_charges_e": {"Al1": 1.21, "C2": 0.29, "N6": -1.51, "C7": 0.28, "F11": -0.89}, "work_function_eV": {"clean": 4.3, "with_it": 4.18}, "d_band_centre_of_the_bonded_atoms_when_clean_eV": 1.23, "largest_move_of_a_slab_atom_Å": 0.2, "poses_and_their_eV_above_it_on_the_structures_mesh": [["Al to 4 Al and 1 Ti; N to 1 Al", 0.0], ["Al to 4 Al and 1 Ti; N to 1 Al; F to 1 Al", 0.22], ["Al to 4 Al and 1 Ti; N to 1 Al; F to 1 Al", 0.43]], "structure_Å": "Al1 0.00 0.00 1.38; C2 0.54 -2.38 2.95; H3 -0.38 -2.76 2.48; H4 0.27 -1.91 3.91; H5 1.21 -3.24 3.14; N6 1.20 -1.40 2.06; C7 2.42 -0.88 2.73; H8 2.91 -0.13 2.10; H9 3.14 -1.69 2.93; H10 2.15 -0.41 3.70; F11 -0.76 0.63 2.75; Ti(s) -0.03 0.14 -1.27; Al(s) -1.41 -2.02 -0.08; Al(s) 1.36 2.28 -0.01; Al(s) 1.44 -2.06 0.17; Al(s) -1.41 2.32 -0.04"}, "run_times": ["a search for a fragment's poses with the learned potential PET-MAD (95 atoms): 728 s on 16 vCPUs (AMD EPYC).", "relaxations with a learned potential, and not DFT (95 atoms): 41 s on one shared H100.", "rev-vdW-DF2 relaxation of a slab, 4 runs (84 to 95 atoms): 22 to 96 s each on 16 vCPUs (AMD EPYC, Intel Xeon).", "rev-vdW-DF2 single point on a slab, with a search for lower electronic states, 3 runs (84 to 95 atoms): 16 to 253 s each on 16 vCPUs (AMD EPYC).", "r²SCAN+rVV10 single point on a slab, with a search for lower electronic states, 2 runs (84 to 95 atoms): 87 to 117 s each on 16 vCPUs (AMD EPYC).", "optB88-vdW single point on a slab, with a search for lower electronic states, 2 runs (84 to 95 atoms): 23 to 144 s each on 16 vCPUs (AMD EPYC, Intel Xeon).", "RPBE single point on a slab, with a search for lower electronic states, 2 runs (84 to 95 atoms): 21 to 125 s each on 16 vCPUs (AMD EPYC, Intel Xeon).", "rev-vdW-DF2 force constants of an adsorbate by finite differences in the DFT code, 2 runs (95 atoms): 405 to 623 s each on 16 vCPUs (AMD EPYC, Intel Xeon)."]}